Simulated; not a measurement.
{"formula": "ScCo2B2", "space_group": "I4/mmm", "property": "plasma frequency and Fermi velocity", "method": {"name": "r²SCAN", "program": "The DFT code and BoltzTraP2 26.3.1", "known_error": "In our tests on 28 metals, its plasma frequencies missed the measured ones by 13% in the median and were mostly too high, most of all in the magnets Fe and FeSn, at 1.7 and 2.6 times the measured."}, "notes": ["BoltzTraP2 interpolated the bands from 338 irreducible k-points. The sums over the Fermi surface are at 300 K, without spin–orbit coupling. The plasma frequency is Drude's, unscreened. All electrons are taken to have one mean free path λ, which isn't calculated. Correlations that make electrons heavier are left out."], "structure": {"cell": {"a": 3.46, "c": 8.437}, "sites": [["Sc", "2a", 0, 0, 0], ["Co", "4d", 0, 0.5, 0.25], ["B", "4e", 0, 0, 0.3749]], "relaxed_in": "r²SCAN", "starting_structure": "a calculated one, made by putting other elements into a structure from the Materials Project or the Crystallography Open Database and relaxing it with the learned potential PET-OMat"}, "values": {"plasma_frequency_eV": 5.15, "rms_fermi_velocity_1e5_m_per_s": 5.35, "resistivity_times_mean_free_path_1e-16_ohm_m2": 10.2, "lowest_plasma_frequency_eV": 4.54, "highest_plasma_frequency_eV": 6.21, "resistivity_times_mean_free_path_along_best_axis_1e-16_ohm_m2": 7.53, "resistivity_times_mean_free_path_along_worst_axis_1e-16_ohm_m2": 12.3}, "ground_state": {"method": "r²SCAN", "program": "dft", "energy_above_hull_meV_per_atom": 0, "magnetic_order": "none"}, "notes_on_the_results": {"notes": ["The plasma frequency is 4.54 eV in the ab plane and 6.21 along c, with a root mean square of 5.15. On their own k-mesh, these sums have 0.36 states per eV and atom at the Fermi level.", "The resistivity times λ is 12.3 × 10⁻¹⁶ Ω m² in the ab plane and 7.53 along c, with a harmonic mean of 10.2."]}, "run_times": {"this_property": ["r²SCAN single point with band energies, 3 runs (5 atoms, 864 k-points): from 10 s (bands at 153 k-points) to 11 s (bands at 320 k-points) on 4 vCPUs (AMD EPYC), summing to 32 s.", "BoltzTraP2, band interpolation and Boltzmann transport, 2 runs (5 atoms, 5 bands): 7 s (153 irreducible k-points) and 8 s (338 irreducible k-points) on 4 vCPUs (Intel Xeon).", "Together these used 3.1 vCPU-minutes."]}}